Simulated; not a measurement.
{"formula": "ZrS2", "space_group": "R-3m", "property": "point defect", "of": {"defect": "Co on Zr's site"}, "method": {"name": "HSE06 supercell at one k-point, with the atoms held where r²SCAN+rVV10 left them after a search in PBEsol, and corrected for its size", "program": "VASP 6.6.1, with our DFT code for the band gap and the permittivities, and pydefect 0.10.1 for the correction", "known_error": "Twelve levels of V to Ni in five semiconductors, none an oxide or halide, lay 0.2 eV too near the valence band on average and up to 0.75."}, "notes": ["Charges from +1 to −3 were calculated, in a supercell of 48 atoms whose images lie 9.7 Å apart. There, at one mean-value k-point, away from Γ, VASP relaxed 24 defect structures with PBEsol, and then, with r²SCAN+rVV10, the best at each charge that the defect held. A relaxation stops, often at its first step in the second functional, once it is predicted to gain under 4 meV more in the first or 8 meV in the second, and that gain is counted. One that runs out of steps may have up to 50 meV left. The size correction (after Kumagai and Oba) uses a static permittivity of 6 to 43 by axis.", "Where Co has a partly filled d or f shell, its levels are less sure, since its structures and spins come from semilocal functionals, and a hybrid too can misplace such a shell.", "Only the nearest neighbours are listed, so longer bonds may be left out.", "The remaining notes are on the crystal's structure and ground state.", "The gap in r²SCAN+rVV10 is typically 20 to 30% too narrow, by our tests."], "caution": "Some of these results are doubtful; see the notes after them.", "structure": {"cell": {"a": 3.676, "c": 35.553}, "sites": [["Zr", "6c", 0, 0, 0.0824], ["S", "6c", 0, 0, 0.2104], ["S", "6c", 0, 0, 0.3752]], "relaxed_in": "r²SCAN+rVV10", "starting_structure": "a calculated one from the Alexandria database"}, "values": {"host_band_gap_eV": 1.63, "stable_charges": [1, 0, -1, -2], "transition_levels": [{"charges": "+1/0", "above_valence_band_eV": 0.42, "below_conduction_band_eV": 1.22}, {"charges": "0/-1", "above_valence_band_eV": 0.53, "below_conduction_band_eV": 1.11}, {"charges": "-1/-2", "above_valence_band_eV": 0.82, "below_conduction_band_eV": 0.81}]}, "ground_state": {"method": "r²SCAN+rVV10", "program": "our DFT code", "energy_above_hull_meV_per_atom": 0, "magnetic_order": "none"}, "notes_on_the_results": {"notes": ["VASP then ran HSE06 on six of the defect's structures and on the perfect cell, with the atoms held. Those are the states that were stable in r²SCAN or might become so, with any other spin that lay lowest in PBEsol but that neither of the two could hold, and the hybrid hasn't tested any other charge. The valence-band top is the perfect cell's highest level, moved by r²SCAN's step from its k-point to the true top, and the gap of 1.6 eV is HSE06's by our DFT code.", "As the Fermi level rises through the gap, the defect's charge goes from +1 to 0, then −1, then −2. (+1/0) lies 0.42 eV above the valence-band top and 1.22 eV below the conduction-band bottom. (0/−1) lies 0.53 eV above the valence-band top and 1.11 eV below the conduction-band bottom. (−1/−2) lies 0.82 eV above the valence-band top and 0.81 eV below the conduction-band bottom.", "Counting from the valence-band top, the study from r²SCAN+rVV10's energies, in the same gap, has (+1/0) at 0.27 eV; (0/−1) at 0.54 eV; (−1/−2) at 1.41 eV.", "At a charge of −1, it has 6 S at 2.36 Å, where Zr had 6 S at 2.57 Å. At a charge of −2, with three unpaired electrons and 91% of the atoms' spin on one Co, it has 6 S at 2.51 to 2.57 Å, where Zr had 6 S at 2.57 Å. At a charge of 0, with one unpaired electron and 75% of the atoms' spin on one Co, it has 6 S at 2.32 to 2.40 Å, where Zr had 6 S at 2.57 Å. At a charge of +1, it has 6 S at 2.26 to 2.43 Å, where Zr had 6 S at 2.57 Å, and lies 0.4 Å off the site, and 2 S atoms have moved 0.7 to 0.8 Å towards the defect's site, and two S have formed a bond of 2.17 Å.", "The charge 0 is stable by only 0.06 eV, which is within this method's error, so it may not be stable at all."]}, "run_times": {"this_property": ["Our DFT code, r²SCAN single point, 2 runs (6 atoms): 6 s (100 k-points) and 7 s (338 k-points) on 4 vCPUs (AMD EPYC).", "Our DFT code, r²SCAN single point with band energies, 3 runs (6 atoms, 100 k-points): from 5 s (bands at 8 k-points) to 9 s (bands at 61 k-points) on 4 vCPUs (AMD EPYC), summing to 20 s.", "Our DFT code, HSE06 single point with band energies, 2 runs (6 atoms, 121 k-points): 61 s (bands at 1 k-point) and 64 s (bands at 2 k-points) on 16 vCPUs (Intel Xeon).", "Our DFT code, r²SCAN single point with band energies (6 atoms, 128 k-points, bands at 4 k-points): 9 s on 4 vCPUs (Intel Xeon).", "Our DFT code, r²SCAN DFPT Γ-point phonons, permittivity and Born charges with their ground state (6 atoms, 121 k-points, 392-point k-mesh for the density and further k-points of its own for the field's response): 33 s on 16 vCPUs (Intel Xeon).", "pydefect, finite-size charge corrections, 37 runs: 2 to 4 s each on 4 vCPUs (Intel Xeon), summing to 85 s.", "Its runs, timed or not, include those on the perfect crystal, and the semilocal search for the defect's structures."]}}